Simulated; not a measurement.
{"formula": "CeNiPH2", "space_group": "P6_3/mmc", "property": "magnetic ground state among collinear orders", "method": {"name": "r²SCAN", "program": "dft", "known_error": "On compounds of Ce, Yb and the actinides in our tests, it told rightly whether a magnet has a net moment or is an antiferromagnet in 29 of 41, and gave moments to 30 of 43 that have no magnetic order. Its competing phases and elements may have used any of our builds. Put on one zero, their energies agreed within 0.13 meV per atom in nine of ten, but about one magnetic run in fifty ended in another state."}, "notes": ["The moments are spins alone, and a site's is that within a sphere whose radius is about 0.4 of its atom's shortest bond.", "r²SCAN leaves the 4f electron of trivalent Ce at the Fermi level, which can make an insulator a metal. A partly filled 4f shell has several states in r²SCAN, and a calculation can end in one that is up to 0.1 eV per atom above the lowest.", "Plain r²SCAN's moments in the antiferromagnetic metals that we tested were about right where the measured ones are large, but 1 to 2 μB too high where those are about 2 μB or less. Plain r²SCAN also gives moments, small or large, to many metals that have no magnetic order.", "The moment on Ce is the spin alone, without the orbital moment, which opposes the spin and is usually larger."], "caution": "Some of these results are doubtful; see the notes after them.", "structure": {"cell": {"a": 4.013, "c": 8.407}, "sites": [["Ce", "2a", 0, 0, 0], ["Ni", "2c", "1/3", "2/3", 0.25], ["P", "2d", "1/3", "2/3", 0.75], ["H", "4f", "1/3", "2/3", 0.0638]], "relaxed_in": "r²SCAN", "starting_structure": "a calculated one, made by putting other elements into a structure from the Materials Project or the Crystallography Open Database and relaxing it with the learned potential PET-OMat"}, "values": {"magnetic_order": "antiferromagnetic", "kind_of_order_is_decided_in_this_method": true, "net_moment_μB_per_formula_unit": 0.0, "site_moments_μB": {"Ce": [0.76, -0.76], "Ni": [0.16, -0.16, 0.13, -0.13]}, "list_of_orders": [{"order": "parallel spins (0.1 μB on Ni)", "energy_meV_per_magnetic_atom": -17.8}, {"order": "the ground state's order (spins opposed in all of the Ni–Ni pairs at 4.79 Å, 1/3 of the Ce–Ce pairs at 3.99 Å and none at 4.20 Å)", "energy_meV_per_magnetic_atom": -15.1}, {"order": "spins opposed in 2/3 of the Ce–Ce pairs at 3.99 Å and none at 4.20 Å (0.1 μB on Ni)", "energy_meV_per_magnetic_atom": -5.6}, {"order": "parallel spins (0.6 μB on Ce)", "energy_meV_per_magnetic_atom": 0}]}, "ground_state": {"method": "r²SCAN", "program": "dft", "energy_above_hull_meV_per_atom": 0}, "notes_on_the_results": {"notes": ["By their coarse meshes of k-points, the list's energies can be several meV off.", "Spins are opposed in 1/3 of the Ce–Ce pairs at 4.01 Å and in none at 4.20 Å. The spins form (100) layers 3.5 Å apart, two up and two down.", "This is the lowest state found from ten collinear starts. The list's distances and energies, per Ce, are from rougher runs with fewer k-points, on the structure relaxed from parallel spins. With the two compared states relaxed and with the full k-points, this state lies 25 meV per Ce below the state that is the list's zero. The list leaves out further states, from +13.6 up.", "In its magnetic order, a distortion shifts atoms by up to 0.03 Å, which is averaged out in the structure that is given."]}}